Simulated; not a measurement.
{"formula": "CoNiZn2", "space_group": "P4/mmm", "property": "orbital make-up of the electronic states", "method": {"name": "r²SCAN, with Löwdin's projections of the states", "program": "our DFT code", "known_error": "In our tests on 61 crystals, our DFT code and VASP agreed within 0.05 eV on a centre and 1 point on a share nine times in ten, but another choice of orbitals often changes a share by 10 to 60% of itself, and typically moves a centre by 0.1 eV, or by 0.3 for an early metal's d and 0.7 for a metal's p."}, "notes": ["Our DFT code projects the states on free atoms' orbitals, made orthogonal by Löwdin's method, and our own script averages over energy, so counts and shares are approximate.", "A shell's centre is the mean energy of the middle 80% of its filled states, over all its element's atoms, and its marks are the means around their 10% and 90% points. Its count includes its share of the bonds, so a formally empty shell has one too.", "In our tests against measurement (in arXiv:1505.05245 and arXiv:2007.11150), r²SCAN put the d states of Zn and Cd 1.6 to 3.2 eV too high.", "Energies are from the Fermi level, and states are counted down to −12 eV, or −17 for Zn 3d. A shell may have gaps between its marks, so its centre is a mean and needn't be a level. Weight in a distant band can pull a mark far out, and the centre too.", "Densities of states are of both spins, and are converged to about 5%, except beside narrow peaks and in dips. Those at the Fermi level are averaged over about 0.1 eV, so beside a steep edge they take in its tail.", "The rest of the states lies in shells that aren't named, such as most elements' outer s, or in no orbital, as between the atoms. Most metals' empty p shells aren't projected on, so their neighbours' counts and shares take in part of that weight.", "The remaining notes are on the crystal's structure and ground state.", "r²SCAN puts the magnetic metals Cr, Fe and Co too low in energy beside many of their compounds, so one that has been made can seem unstable, most of all where that element is among its competing phases.", "r²SCAN can give a metal moments that are too large, or that the real one lacks, and can choose the wrong order."], "caution": "The crystal's structure or ground state is in some doubt; see the notes after the results.", "structure": {"cell": {"a": 4.016, "c": 2.909}, "sites": [["Co", "1a", 0, 0, 0], ["Ni", "1c", 0.5, 0.5, 0], ["Zn", "2e", 0, 0.5, 0.5]], "relaxed_in": "r²SCAN", "starting_structure": "a calculated one from the Alexandria database"}, "values": {"filled_shells": {"Co 3d": {"electrons_per_atom": 8.0, "centre_eV": -1.83, "lower_mark_eV": -3.7, "upper_mark_eV": -0.5}, "Ni 3d": {"electrons_per_atom": 9.1, "centre_eV": -1.61, "lower_mark_eV": -3.2, "upper_mark_eV": -0.7}, "Zn 3d": {"electrons_per_atom": 10.0, "centre_eV": -7.24, "lower_mark_eV": -7.7, "upper_mark_eV": -6.6}}, "states_at_the_fermi_level_per_eV_per_atom": 0.38, "mean_states_per_eV_per_atom_in_ranges_from_the_fermi_level": {"−1.5 to 0 eV": 1.46, "−0.3 to 0 eV": 0.74, "0 to 0.3 eV": 0.33, "0 to 1.5 eV": 0.41}, "shares_at_the_fermi_level_percent": {"Co 3d": 44, "Ni 3d": 27, "Zn 3d": 2, "the rest": 27}, "states_at_the_fermi_level_per_eV_per_atom_of_its_element": {"Co 3d": 0.67, "Ni 3d": 0.41, "Zn 3d": 0.015}}, "ground_state": {"method": "r²SCAN", "program": "our DFT code", "energy_above_hull_meV_per_atom": 79, "magnetic_order": "antiferromagnetic"}, "notes_on_the_results": {"notes": ["Within 1.5 eV of the Fermi level the density of states, per eV and atom and averaged over about 0.1 eV, is highest (2.40) at the lower end of that range. Within 1.5 eV of the Fermi level it is lowest (0.33) at +0.15 eV.", "The remaining notes are on the crystal's structure and ground state.", "Another structure of this formula, one built by analogy with a form of NiRhZn₂, in space group Fm-3m, lies 8 meV per atom below the crystal.", "A non-collinear magnetic order, of which none was calculated, is likely to be lower."]}, "run_times": {"this_property": ["Our DFT code, r²SCAN single point with density of states (8 atoms, 576 k-points, 3,136-point k-mesh for the density of states, spin-polarised): 29 s on 16 vCPUs (AMD EPYC)."]}}